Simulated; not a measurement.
{"material": "amorphous Hf₂Y₂O₇ on Si", "family": "amorphous insulators on silicon, germanium and other cubic channels", "design": {"channel": "Si", "host": "Y", "guest": "Hf", "share": 0.5, "nitrogen": 0}, "what": "one periodic stack of amorphous Hf₂Y₂O₇ and Si(001), with two interfaces", "formula": "Hf20Y20O86Si88", "method": "A stack is periodic, with two abrupt interfaces on Si(001), and has no native oxide, interlayer, hydrogen or fixed charge. The insulator has just enough extra anions to take the electrons of the faces' cut bonds. The insulator was melted and quenched between the faces by the learned potential PET-MAD, with every mass set to 25 u, under restraints that keep the channel whole, its back bonds free of anions, the anions apart and the film unpolarised. Then r²SCAN relaxed it for up to about eight steps at one k-point, with the channel's inner planes held, and lined up the two sides by the potentials at their atoms. The insulator's edges are medians over 6 cells of the glass alone, which PET-MAD quenched and r²SCAN relaxed. They are from PBE0 with 1/ε∞ of exact exchange, in one snapshot of PET-MAD's zero-point and 300 K vibrations. The channel's edges are HSE06's at r²SCAN's lattice, with the valence edge raised as spin–orbit coupling raises r²SCAN's. The code is our DFT code, but for the channel's lattice and spin–orbit shift and the glass's ε∞, which are VASP's.", "check_against_measurements": {"summary": "This method failed its check, against internal photoemission from one group on 12 channels and photoemission from seven groups on silicon. Between channels, a change in the insulator's conduction edge over the channel's valence edge was 0.68 eV off (root mean square), where 0.5 was allowed and predicting no change gives 0.70. A change of insulator was 0.69 eV off for electrons, against 0.64, and 0.87 for holes, against 0.92. Without silica, both were about twice as far off as predicting no change. Against internal photoemission, the conduction edges of insulators other than silica lay 0.5 eV too low on silicon, on average, and 0.5 eV too high on germanium. Barriers for holes were 0.7 eV too high on average, and Al₂O₃'s and HfO₂'s on silicon 0.9 to 2.3 eV too high. Nine of the alloy channels weren't compared, SiGe among them. The channel's gap, which the barrier for electrons subtracts, is unchecked, as are the density, the permittivity and the bonds.", "properties": {}}, "caveats": ["The potential feels no long-range field, and it sets where the ions near the interface end up, and so the interface's dipole. Melting eight pairs again in r²SCAN moved their mean barriers by up to 0.7 eV, and the standard errors leave that out.", "A stack has a gap if r²SCAN gives it over 0.3 eV at its one k-point. The others are averaged in, and the mean is unsound if they are the majority.", "By our own rule, a cell is partly crystallised if its cations' strongest Bragg peak is over half a perfect crystal's. Glassy ones have 0.15 to 0.4 of it, and some lie between.", "The hybrid's gaps of these glasses can miss those of real films by about 2 eV either way. Silica's is 9.9 eV against a measured 8.9 (Afanas'ev and Stesmans, 2000)."], "against_photoemission": "This very pair wasn't compared. In the check's Al₂Hf₂O₇ on Si, the insulator's conduction edge over the channel's valence edge is 0.76 eV below one group's measured value, and the barrier for holes is 1.77 eV above one group's measured value. In the check's HfO₂ on Si, the insulator's conduction edge over the channel's valence edge is 0.65 eV below the median of 3 series of measurements (whose values span 0.1 eV), and the barrier for holes is 1.12 eV above the median of 6 series of measurements (whose values span 0.6 eV). In the check's Hf₀.₇Si₀.₃O₂ on Si, the insulator's conduction edge over the channel's valence edge is 0.37 eV below the median of 2 series of measurements (whose values span 0.5 eV), and the barrier for holes is 1.20 eV above the median of 2 series of measurements (whose values span 0.6 eV). In the check's Hf₀.₉Si₀.₁O₂ on Si, the insulator's conduction edge over the channel's valence edge is 0.25 eV below one group's measured value, and the barrier for holes is 0.63 eV above one group's measured value. In the check's Y₂O₃ on Si, the insulator's conduction edge over the channel's valence edge is 0.13 eV below the median of 2 series of measurements (whose values span 0.4 eV), and the barrier for holes is 0.14 eV below the median of 2 series of measurements (whose values span 0.8 eV). This design may miss by another amount.", "this_stack": {"electron_barrier_ev": 1.749, "hole_barrier_ev": 3.318, "r2scan_gap_at_one_k_point_ev": 1.276}, "mean_of_all_stacks": {"electron_barrier_ev": 1.878, "hole_barrier_ev": 3.19, "percent_with_a_gap": 100.0}, "partly_crystallised": false, "strongest_bragg_peak_of_the_cations": 0.296, "mean_atom_of_the_channel_faces": {"bonds_to_insulator_anions": 2.0, "bonds_to_insulator_cations": 0.0, "bonds_along_the_face": 0.0, "share_with_under_four_bonds": 0.0}, "largest_force_left_ev_angstrom": 0.887, "quench_ps": 13.8, "structure_from_learned_potential": {"lattice_angstrom": [[10.88, 0.0, 0.0], [0.0, 10.88, 0.0], [0.0, 0.0, 31.089]], "sites_fractional": [["Si", 0.0132, 0.0289, 0.4419], ["Si", 0.2224, 0.2328, 0.4383], ["Si", 0.0098, 0.5169, 0.4322], ["Si", 0.2183, 0.7195, 0.4371], ["Si", 0.527, 0.0171, 0.4359], ["Si", 0.7227, 0.2443, 0.4393], ["Si", 0.5224, 0.5183, 0.4434], ["Si", 0.738, 0.7265, 0.4432], ["Si", 0.1213, 0.3712, 0.392], ["Si", 0.3716, 0.1233, 0.3965], ["Si", 0.1183, 0.8778, 0.3975], ["Si", 0.3756, 0.6216, 0.3974], ["Si", 0.6173, 0.3794, 0.3942], ["Si", 0.8728, 0.1338, 0.397], ["Si", 0.6335, 0.8707, 0.3957], ["Si", 0.8708, 0.6299, 0.3925], ["Si", 0.9956, 0.2496, 0.3494], ["Si", 0.2493, 0.9966, 0.3519], ["Si", 0.9986, 0.7546, 0.3504], ["Si", 0.2528, 0.4977, 0.3509], ["Si", 0.495, 0.2491, 0.351], ["Si", 0.7541, 0.0007, 0.3517], ["Si", 0.4996, 0.7498, 0.352], ["Si", 0.7484, 0.499, 0.3502], ["Si", 0.125, 0.125, 0.3062], ["Si", 0.375, 0.375, 0.3062], ["Si", 0.125, 0.625, 0.3062], ["Si", 0.375, 0.875, 0.3062], ["Si", 0.625, 0.125, 0.3062], ["Si", 0.875, 0.375, 0.3062], ["Si", 0.625, 0.625, 0.3062], ["Si", 0.875, 0.875, 0.3062], ["Si", 0.0, 0.0, 0.2625], ["Si", 0.25, 0.25, 0.2625], ["Si", 0.0, 0.5, 0.2625], ["Si", 0.25, 0.75, 0.2625], ["Si", 0.5, 0.0, 0.2625], ["Si", 0.75, 0.25, 0.2625], ["Si", 0.5, 0.5, 0.2625], ["Si", 0.75, 0.75, 0.2625], ["Si", 0.125, 0.375, 0.2187], ["Si", 0.375, 0.125, 0.2187], ["Si", 0.125, 0.875, 0.2187], ["Si", 0.375, 0.625, 0.2187], ["Si", 0.625, 0.375, 0.2187], ["Si", 0.875, 0.125, 0.2187], ["Si", 0.625, 0.875, 0.2187], ["Si", 0.875, 0.625, 0.2187], ["Si", 0.0, 0.25, 0.175], ["Si", 0.25, 0.0, 0.175], ["Si", 0.0, 0.75, 0.175], ["Si", 0.25, 0.5, 0.175], ["Si", 0.5, 0.25, 0.175], ["Si", 0.75, 0.0, 0.175], ["Si", 0.5, 0.75, 0.175], ["Si", 0.75, 0.5, 0.175], ["Si", 0.125, 0.125, 0.1312], ["Si", 0.375, 0.375, 0.1312], ["Si", 0.125, 0.625, 0.1312], ["Si", 0.375, 0.875, 0.1312], ["Si", 0.625, 0.125, 0.1312], ["Si", 0.875, 0.375, 0.1312], ["Si", 0.625, 0.625, 0.1312], ["Si", 0.875, 0.875, 0.1312], ["Si", 0.9975, 0.0016, 0.0856], ["Si", 0.2567, 0.2462, 0.0879], ["Si", 0.0008, 0.4995, 0.0865], ["Si", 0.2461, 0.7519, 0.0855], ["Si", 0.4976, 0.0008, 0.0854], ["Si", 0.7529, 0.2476, 0.0858], ["Si", 0.502, 0.498, 0.0891], ["Si", 0.7449, 0.7518, 0.0889], ["Si", 0.1289, 0.3657, 0.0451], ["Si", 0.3825, 0.1325, 0.0396], ["Si", 0.1233, 0.8797, 0.0399], ["Si", 0.3694, 0.6126, 0.0458], ["Si", 0.6318, 0.3816, 0.0446], ["Si", 0.8683, 0.1202, 0.0383], ["Si", 0.6137, 0.8633, 0.0428], ["Si", 0.8738, 0.6343, 0.0461], ["Si", 0.0312, 0.2219, 0.0001], ["Si", 0.2415, 0.0192, 0.9967], ["Si", 0.9642, 0.7794, 0.9993], ["Si", 0.2683, 0.4719, 0.0005], ["Si", 0.4951, 0.2875, 0.997], ["Si", 0.7444, 0.9728, 0.9971], ["Si", 0.5103, 0.7034, 0.0004], ["Si", 0.7398, 0.5247, 0.0013], ["O", 0.5009, 0.7256, 0.5502], ["O", 0.0372, 0.4609, 0.6295], ["O", 0.9728, 0.2007, 0.8247], ["O", 0.1194, 0.0063, 0.8603], ["O", 0.8552, 0.4896, 0.575], ["Y", 0.6635, 0.674, 0.7018], ["O", 0.5135, 0.5496, 0.6701], ["Hf", 0.0612, 0.6505, 0.819], ["O", 0.3065, 0.9189, 0.5639], ["O", 0.6268, 0.125, 0.4538], ["O", 0.5645, 0.2763, 0.9508], ["O", 0.8931, 0.7137, 0.8283], ["Hf", 0.3043, 0.0295, 0.8593], ["Y", 0.7139, 0.9905, 0.7407], ["O", 0.828, 0.7816, 0.5899], ["O", 0.7365, 0.3024, 0.4876], ["O", 0.2559, 0.666, 0.8217], ["Hf", 0.326, 0.1305, 0.7602], ["O", 0.1411, 0.1255, 0.7523], ["O", 0.8321, 0.5651, 0.6752], ["O", 0.4519, 0.1458, 0.537], ["O", 0.6619, 0.4999, 0.7432], ["Y", 0.0231, 0.4609, 0.5356], ["O", 0.6247, 0.2298, 0.8714], ["O", 0.4434, 0.7282, 0.9532], ["O", 0.7336, 0.3337, 0.6457], ["O", 0.9679, 0.2753, 0.5596], ["O", 0.504, 0.3847, 0.8153], ["O", 0.1276, 0.1136, 0.9799], ["O", 0.9552, 0.3806, 0.882], ["Y", 0.6912, 0.9243, 0.6276], ["Y", 0.3042, 0.4563, 0.81], ["Hf", 0.9687, 0.814, 0.7113], ["O", 0.3089, 0.9592, 0.7953], ["Hf", 0.3986, 0.4546, 0.7115], ["O", 0.3236, 0.1143, 0.6942], ["O", 0.032, 0.6994, 0.6613], ["Hf", 0.2111, 0.5383, 0.6133], ["O", 0.3847, 0.1718, 0.8228], ["O", 0.2957, 0.7029, 0.6197], ["Y", 0.6424, 0.1604, 0.5289], ["O", 0.3248, 0.3252, 0.7527], ["Hf", 0.9073, 0.3277, 0.6223], ["O", 0.3695, 0.8444, 0.8753], ["Y", 0.4113, 0.7696, 0.7982], ["O", 0.089, 0.4706, 0.8069], ["Hf", 0.679, 0.0575, 0.8893], ["O", 0.0217, 0.9424, 0.5659], ["O", 0.756, 0.4241, 0.8367], ["Y", 0.028, 0.5102, 0.7049], ["Hf", 0.6217, 0.5113, 0.805], ["O", 0.9803, 0.1563, 0.6287], ["Y", 0.0339, 0.0328, 0.7984], ["O", 0.0658, 0.6524, 0.5805], ["Y", 0.1457, 0.8421, 0.6143], ["O", 0.9995, 0.2993, 0.9569], ["O", 0.7932, 0.7695, 0.4896], ["Y", 0.426, 0.2825, 0.8947], ["O", 0.6376, 0.8691, 0.8894], ["O", 0.8357, 0.14, 0.9062], ["O", 0.8601, 0.8817, 0.9838], ["O", 0.2738, 0.7621, 0.4831], ["Hf", 0.9053, 0.6309, 0.6161], ["O", 0.9041, 0.9294, 0.7601], ["O", 0.2784, 0.3133, 0.4758], ["O", 0.7406, 0.2207, 0.7539], ["Y", 0.3664, 0.3468, 0.536], ["Hf", 0.93, 0.3731, 0.8159], ["O", 0.6214, 0.8101, 0.7603], ["Hf", 0.07, 0.123, 0.5732], ["O", 0.1149, 0.6155, 0.4501], ["O", 0.3486, 0.4662, 0.8781], ["O", 0.2388, 0.4856, 0.6805], ["O", 0.638, 0.6156, 0.4575], ["O", 0.0953, 0.6185, 0.8819], ["Hf", 0.3976, 0.8387, 0.5188], ["O", 0.208, 0.4599, 0.5555], ["O", 0.9424, 0.9833, 0.4848], ["Y", 0.5923, 0.2017, 0.8021], ["O", 0.5128, 0.0936, 0.7455], ["Hf", 0.3618, 0.0883, 0.5889], ["O", 0.3237, 0.9612, 0.9582], ["O", 0.7426, 0.0023, 0.5577], ["O", 0.8055, 0.4778, 0.9571], ["O", 0.4743, 0.0604, 0.8946], ["O", 0.2278, 0.2028, 0.5605], ["Y", 0.1176, 0.122, 0.6813], ["Hf", 0.8656, 0.8867, 0.5348], ["Y", 0.7199, 0.8079, 0.8279], ["O", 0.0432, 0.684, 0.751], ["O", 0.4924, 0.9462, 0.4803], ["O", 0.0787, 0.9291, 0.6831], ["O", 0.5791, 0.7738, 0.6476], ["Hf", 0.5588, 0.3923, 0.6254], ["O", 0.6513, 0.0048, 0.9568], ["Hf", 0.4825, 0.661, 0.6105], ["O", 0.895, 0.4367, 0.756], ["Y", 0.0125, 0.5159, 0.9351], ["O", 0.0049, 0.7003, 0.9592], ["O", 0.1928, 0.0479, 0.62], ["Y", 0.7662, 0.3318, 0.9087], ["Y", 0.2864, 0.643, 0.8999], ["O", 0.6972, 0.0206, 0.8233], ["O", 0.6037, 0.3321, 0.5633], ["O", 0.4118, 0.5746, 0.7605], ["Y", 0.6815, 0.4893, 0.5303], ["O", 0.374, 0.3739, 0.9826], ["O", 0.4395, 0.2407, 0.6228], ["Y", 0.0449, 0.1827, 0.8966], ["O", 0.568, 0.6691, 0.8305], ["O", 0.4964, 0.4633, 0.4913], ["Hf", 0.7693, 0.3586, 0.7144], ["O", 0.6277, 0.5508, 0.5951], ["O", 0.396, 0.4827, 0.6015], ["Hf", 0.4794, 0.8957, 0.9254], ["O", 0.9434, 0.3182, 0.6883], ["O", 0.6769, 0.0647, 0.678], ["O", 0.1224, 0.1275, 0.456], ["O", 0.2491, 0.1877, 0.8932], ["O", 0.796, 0.835, 0.6885], ["O", 0.9393, 0.4662, 0.4741], ["O", 0.2092, 0.5329, 0.9577], ["Hf", 0.5034, 0.1373, 0.6767], ["O", 0.5335, 0.3217, 0.6925], ["O", 0.626, 0.6155, 0.9871], ["O", 0.4996, 0.0123, 0.6248]]}, "structure_after_r2scan": {"lattice_angstrom": [[10.88, 0.0, 0.0], [0.0, 10.88, 0.0], [0.0, 0.0, 31.089]], "sites_fractional": [["Si", 0.0163, 0.0299, 0.4396], ["Si", 0.2221, 0.2358, 0.4388], ["Si", 0.9995, 0.5236, 0.4352], ["Si", 0.2183, 0.7155, 0.4394], ["Si", 0.527, 0.023, 0.4327], ["Si", 0.7299, 0.2417, 0.4346], ["Si", 0.5327, 0.5173, 0.4429], ["Si", 0.7408, 0.7325, 0.4429], ["Si", 0.1153, 0.3754, 0.395], ["Si", 0.3705, 0.1292, 0.3957], ["Si", 0.1215, 0.8747, 0.3982], ["Si", 0.376, 0.6189, 0.3993], ["Si", 0.6222, 0.381, 0.3925], ["Si", 0.8772, 0.131, 0.394], ["Si", 0.6317, 0.8714, 0.3953], ["Si", 0.8711, 0.6361, 0.392], ["Si", 0.9986, 0.2524, 0.349], ["Si", 0.25, 0.997, 0.3518], ["Si", 0.0016, 0.756, 0.3498], ["Si", 0.2508, 0.497, 0.352], ["Si", 0.4968, 0.251, 0.3502], ["Si", 0.7536, 0.9992, 0.3506], ["Si", 0.4982, 0.7479, 0.3523], ["Si", 0.7516, 0.5021, 0.3494], ["Si", 0.125, 0.125, 0.3062], ["Si", 0.375, 0.375, 0.3062], ["Si", 0.125, 0.625, 0.3062], ["Si", 0.375, 0.875, 0.3062], ["Si", 0.625, 0.125, 0.3062], ["Si", 0.875, 0.375, 0.3062], ["Si", 0.625, 0.625, 0.3062], ["Si", 0.875, 0.875, 0.3062], ["Si", 0.0, 0.0, 0.2625], ["Si", 0.25, 0.25, 0.2625], ["Si", 0.0, 0.5, 0.2625], ["Si", 0.25, 0.75, 0.2625], ["Si", 0.5, 0.0, 0.2625], ["Si", 0.75, 0.25, 0.2625], ["Si", 0.5, 0.5, 0.2625], ["Si", 0.75, 0.75, 0.2625], ["Si", 0.125, 0.375, 0.2187], ["Si", 0.375, 0.125, 0.2187], ["Si", 0.125, 0.875, 0.2187], ["Si", 0.375, 0.625, 0.2187], ["Si", 0.625, 0.375, 0.2187], ["Si", 0.875, 0.125, 0.2187], ["Si", 0.625, 0.875, 0.2187], ["Si", 0.875, 0.625, 0.2187], ["Si", 0.0, 0.25, 0.175], ["Si", 0.25, 0.0, 0.175], ["Si", 0.0, 0.75, 0.175], ["Si", 0.25, 0.5, 0.175], ["Si", 0.5, 0.25, 0.175], ["Si", 0.75, 0.0, 0.175], ["Si", 0.5, 0.75, 0.175], ["Si", 0.75, 0.5, 0.175], ["Si", 0.125, 0.125, 0.1312], ["Si", 0.375, 0.375, 0.1312], ["Si", 0.125, 0.625, 0.1312], ["Si", 0.375, 0.875, 0.1312], ["Si", 0.625, 0.125, 0.1312], ["Si", 0.875, 0.375, 0.1312], ["Si", 0.625, 0.625, 0.1312], ["Si", 0.875, 0.875, 0.1312], ["Si", 1.0, 0.9992, 0.0848], ["Si", 0.2551, 0.2472, 0.0875], ["Si", 0.0021, 0.4977, 0.086], ["Si", 0.2481, 0.7503, 0.0851], ["Si", 0.4992, 0.9983, 0.0855], ["Si", 0.7552, 0.2457, 0.0854], ["Si", 0.5037, 0.4975, 0.0887], ["Si", 0.7462, 0.7494, 0.0883], ["Si", 0.1283, 0.3654, 0.0425], ["Si", 0.3822, 0.1305, 0.0408], ["Si", 0.1273, 0.8777, 0.0386], ["Si", 0.3723, 0.6122, 0.0445], ["Si", 0.6357, 0.3815, 0.0445], ["Si", 0.8708, 0.1174, 0.037], ["Si", 0.6152, 0.8618, 0.0417], ["Si", 0.8759, 0.631, 0.0454], ["Si", 0.0326, 0.2177, 0.9973], ["Si", 0.2479, 0.0179, 0.9958], ["Si", 0.9696, 0.7736, 0.9991], ["Si", 0.2738, 0.4695, 0.9989], ["Si", 0.4962, 0.2812, 0.0004], ["Si", 0.7501, 0.966, 0.996], ["Si", 0.5155, 0.7009, 0.9988], ["Si", 0.7445, 0.522, 0.9995], ["O", 0.519, 0.7496, 0.5478], ["O", 0.064, 0.4823, 0.6321], ["O", 0.9983, 0.1787, 0.8208], ["O", 0.1403, 0.9984, 0.8556], ["O", 0.8856, 0.503, 0.5759], ["Y", 0.6822, 0.6936, 0.701], ["O", 0.5478, 0.5598, 0.6652], ["Hf", 0.072, 0.631, 0.8159], ["O", 0.3209, 0.9364, 0.5614], ["O", 0.6297, 0.1285, 0.4495], ["O", 0.5662, 0.2564, 0.9554], ["O", 0.8745, 0.6481, 0.8199], ["Hf", 0.3232, 0.0336, 0.8567], ["Y", 0.7354, 0.0108, 0.7429], ["O", 0.8533, 0.7937, 0.5902], ["O", 0.7543, 0.294, 0.4832], ["O", 0.2727, 0.6614, 0.8209], ["Hf", 0.3544, 0.1509, 0.7598], ["O", 0.17, 0.1632, 0.7529], ["O", 0.8683, 0.5988, 0.6776], ["O", 0.4655, 0.1526, 0.5394], ["O", 0.6906, 0.5184, 0.74], ["Y", 0.0499, 0.485, 0.5334], ["O", 0.6331, 0.2368, 0.8751], ["O", 0.4504, 0.728, 0.9512], ["O", 0.7667, 0.3588, 0.6439], ["O", 0.0017, 0.2936, 0.5591], ["O", 0.554, 0.424, 0.8091], ["O", 0.1335, 0.1118, 0.9775], ["O", 0.9845, 0.3709, 0.8773], ["Y", 0.7137, 0.9403, 0.628], ["Y", 0.3489, 0.4643, 0.8082], ["Hf", 0.9813, 0.8193, 0.7123], ["O", 0.3232, 0.977, 0.7921], ["Hf", 0.4324, 0.4732, 0.7087], ["O", 0.3482, 0.1285, 0.6935], ["O", 0.0598, 0.7392, 0.6577], ["Hf", 0.2434, 0.5445, 0.6131], ["O", 0.4071, 0.194, 0.8231], ["O", 0.324, 0.7096, 0.6146], ["Y", 0.6548, 0.1564, 0.5251], ["O", 0.3711, 0.3417, 0.7503], ["Hf", 0.9379, 0.3461, 0.6211], ["O", 0.3847, 0.8466, 0.8726], ["Y", 0.4364, 0.7705, 0.7965], ["O", 0.1173, 0.4613, 0.802], ["Hf", 0.6865, 0.0586, 0.8862], ["O", 0.0387, 0.9571, 0.5616], ["O", 0.7842, 0.383, 0.8335], ["Y", 0.0521, 0.5158, 0.707], ["Hf", 0.7009, 0.5294, 0.804], ["O", 0.003, 0.1701, 0.6286], ["Y", 0.0784, 0.0202, 0.7892], ["O", 0.0905, 0.6634, 0.5777], ["Y", 0.1703, 0.8462, 0.6058], ["O", 0.9951, 0.2896, 0.9531], ["O", 0.8, 0.775, 0.489], ["Y", 0.4355, 0.2806, 0.8998], ["O", 0.6473, 0.872, 0.8832], ["O", 0.8492, 0.1288, 0.9025], ["O", 0.8645, 0.8742, 0.9826], ["O", 0.2767, 0.7633, 0.4846], ["Hf", 0.9351, 0.6475, 0.6163], ["O", 0.9109, 0.9092, 0.7706], ["O", 0.2739, 0.311, 0.4789], ["O", 0.7695, 0.2309, 0.753], ["Y", 0.3817, 0.3504, 0.5348], ["Hf", 0.9594, 0.3509, 0.8124], ["O", 0.636, 0.8299, 0.7587], ["Hf", 0.0911, 0.1346, 0.5742], ["O", 0.1131, 0.6128, 0.4554], ["O", 0.3713, 0.4675, 0.8774], ["O", 0.2698, 0.4939, 0.6786], ["O", 0.6467, 0.6162, 0.4569], ["O", 0.101, 0.6213, 0.8792], ["Hf", 0.4052, 0.8486, 0.5164], ["O", 0.2319, 0.4706, 0.5548], ["O", 0.9406, 0.9885, 0.482], ["Y", 0.6191, 0.2334, 0.804], ["O", 0.5405, 0.1152, 0.7458], ["Hf", 0.3818, 0.0962, 0.5928], ["O", 0.3343, 0.9619, 0.9575], ["O", 0.757, 0.0084, 0.5573], ["O", 0.8131, 0.4754, 0.9552], ["O", 0.4844, 0.061, 0.8938], ["O", 0.2506, 0.2194, 0.5702], ["Y", 0.1417, 0.1383, 0.6828], ["Hf", 0.8781, 0.8933, 0.5335], ["Y", 0.7473, 0.8188, 0.8226], ["O", 0.0623, 0.688, 0.7509], ["O", 0.4942, 0.9601, 0.4789], ["O", 0.0842, 0.9606, 0.703], ["O", 0.6092, 0.7803, 0.6424], ["Hf", 0.5906, 0.3989, 0.6209], ["O", 0.6599, 0.9935, 0.9541], ["Hf", 0.5136, 0.6671, 0.605], ["O", 0.9123, 0.443, 0.7566], ["Y", 0.0248, 0.5132, 0.9331], ["O", 0.0127, 0.694, 0.959], ["O", 0.2074, 0.0444, 0.6224], ["Y", 0.7951, 0.3223, 0.9075], ["Y", 0.2975, 0.6438, 0.897], ["O", 0.7082, 0.0363, 0.8211], ["O", 0.6464, 0.3252, 0.5624], ["O", 0.4235, 0.6013, 0.7534], ["Y", 0.7219, 0.4769, 0.5231], ["O", 0.3785, 0.3687, 0.982], ["O", 0.4712, 0.2507, 0.623], ["Y", 0.0595, 0.1655, 0.8929], ["O", 0.6035, 0.6745, 0.8239], ["O", 0.5169, 0.4544, 0.4904], ["Hf", 0.7878, 0.3676, 0.7128], ["O", 0.6465, 0.5537, 0.5845], ["O", 0.4225, 0.4862, 0.5999], ["Hf", 0.4929, 0.896, 0.9246], ["O", 0.9679, 0.3327, 0.6878], ["O", 0.7038, 0.0839, 0.6778], ["O", 0.1252, 0.1267, 0.4554], ["O", 0.2607, 0.1829, 0.8921], ["O", 0.8122, 0.8582, 0.6899], ["O", 0.9225, 0.4883, 0.4788], ["O", 0.2196, 0.5283, 0.9545], ["Hf", 0.5309, 0.1527, 0.678], ["O", 0.5752, 0.3357, 0.6911], ["O", 0.6307, 0.6126, 0.9848], ["O", 0.5192, 0.0198, 0.628]]}, "definitions": "The barrier for holes is the channel's valence edge less the insulator's, and that for electrons is the insulator's conduction edge less the channel's. By our own rule, the glass's valence edge passes over one filled level for every 20 anions, which in oxides usually puts it 0.2 to 0.7 eV under the highest, and with nitrogen can put it further. Its conduction edge passes over up to as many empty levels that are spread over fewer than ten atoms.", "run_times": ["r²SCAN and HSE06 on the channel's crystal in our DFT code (8 atoms): 26 s on 16 vCPUs (Intel Xeon).", "melt, quench and vibrations of the glass with PET-MAD, 6 runs (99 atoms): 831 to 927 s each on 4 vCPUs (Intel Xeon).", "r²SCAN relaxation of the glass in our DFT code, 6 runs (99 atoms): 112 to 301 s each on 16 vCPUs (AMD EPYC, Intel Xeon).", "levels of the glass in our DFT code, once with HSE06 and twice with dielectric-dependent PBE0, 6 runs (99 atoms): 342 to 863 s each on 16 vCPUs (AMD EPYC, Intel Xeon).", "melt and quench of the insulator on the channel with PET-MAD, 10 runs (214 atoms): 691 to 1,792 s each on 16 vCPUs (AMD EPYC, Intel Xeon).", "r²SCAN relaxation of the stack in our DFT code, 10 runs (214 atoms): 121 to 321 s each on 16 vCPUs (AMD EPYC, Intel Xeon)."]}